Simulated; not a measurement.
{"formula": "K2Zn(NH2)4", "space_group": "P2_1/c", "property": "relaxed structure and formation energy", "method": {"name": "r²SCAN", "program": "dft", "known_error": "On compounds other than oxides and halides in our tests, it missed measured formation enthalpies by 0.06 eV per atom and volumes by 1.6% on average. Its competing phases and elements may have used any of our builds. Put on one zero, their energies agreed within 0.13 meV per atom in nine of ten, but about one magnetic run in fifty ended in another state."}, "notes": ["The hull is built from a list of measured and predicted phases of these elements, in the same method. Most of those were relaxed by a learned potential and then loosely by DFT, which in a few left the potential's cell as it was.", "The formation energy leaves out zero-point energy, which matters with so much hydrogen, and in our tests those of compounds rich in N–H bonds lay 0.06 to 0.19 eV per atom below their measured enthalpies.", "A label such as K1 counts that element's sites, in the structure's order.", "The formation energy is relative to bcc K, hcp Zn, N₂ molecules and H₂ molecules.", "The gap in r²SCAN is typically 20 to 30% too narrow, by our tests."], "structure": {"cell": {"a": 7.395, "b": 6.81, "c": 13.212, "beta": 103.36}, "sites": [["K", "4e", 0.0917, 0.1391, 0.396], ["K", "4e", 0.4039, 0.6491, 0.0984], ["Zn", "4e", 0.1991, 0.2123, 0.1528], ["N", "4e", 0.0635, 0.7232, 0.4391], ["N", "4e", 0.2167, 0.0354, 0.7375], ["N", "4e", 0.2813, 0.5163, 0.7514], ["N", "4e", 0.3826, 0.2395, 0.0573], ["H", "4e", 0.0947, 0.5953, 0.4796], ["H", "4e", 0.1526, 0.7217, 0.3906], ["H", "4e", 0.2057, 0.643, 0.7422], ["H", "4e", 0.115, 0.018, 0.7774], ["H", "4e", 0.407, 0.5634, 0.742], ["H", "4e", 0.3817, 0.1051, 0.0226], ["H", "4e", 0.3344, 0.0158, 0.7944], ["H", "4e", 0.4884, 0.7451, 0.3938]], "relaxed_in": "r²SCAN", "before_relaxation": {"source": "a calculated one from the Materials Project", "space_group": "P2_1/c", "cell": {"a": 7.719, "b": 7.33, "c": 13.451, "beta": 106.06}, "sites": [["K", "4e", 0.0745, 0.1191, 0.3966], ["K", "4e", 0.4222, 0.63, 0.1011], ["Zn", "4e", 0.2053, 0.2203, 0.1506], ["N", "4e", 0.0584, 0.7389, 0.4418], ["N", "4e", 0.245, 0.0409, 0.7345], ["N", "4e", 0.2567, 0.5021, 0.7485], ["N", "4e", 0.3726, 0.2448, 0.0536], ["H", "4e", 0.084, 0.618, 0.4819], ["H", "4e", 0.136, 0.7275, 0.391], ["H", "4e", 0.1487, 0.5899, 0.7343], ["H", "4e", 0.1654, 0.0339, 0.7843], ["H", "4e", 0.3547, 0.5851, 0.7346], ["H", "4e", 0.3607, 0.1218, 0.0155], ["H", "4e", 0.3722, 0.0323, 0.785], ["H", "4e", 0.4997, 0.7373, 0.3966]]}}, "values": {"formation_energy_eV_per_atom": -0.411, "energy_above_hull_meV_per_atom": 0, "cohesive_energy_eV_per_atom": 3.14, "band_gap_eV": 2.75, "gap_is_direct": true, "least_direct_gap_eV": 2.75, "density_g_per_cm3": 2.13, "volume_Å3_per_atom": 10.79, "magnetic_order": "none", "dimensions_of_bonding": 3, "is_polar": false, "nearest_neighbours_Å": {"N–H": 1.02, "Zn–N": 2.03, "K–N": 2.78}, "neighbours": {"K1": "6 N (5 at 2.78 to 2.91 and 1 at 3.32 Å) [1 more N at 3.80 Å]", "K2": "6 N at 2.84 to 3.31 Å [1 more N at 3.79 Å]", "Zn": "4 N (1 at 2.03, 2 at 2.04 and 1 at 2.06 Å) [ZnN₄ tetrahedron, angles 103 to 121°]", "N1 and N4": "2 H at 1.02 Å (103° apart), 1 Zn at 2.04 to 2.06 Å and 3 K at 2.78 to 3.01 Å", "N2 and N3": "2 H at 1.02 Å (102° apart), 1 Zn at 2.03 to 2.04 Å and 3 K (2 at 2.80 to 2.91 and 1 at 3.31 to 3.32 Å)", "H1, H2 and H4": "1 N at 1.02 Å, facing 1 N at 2.79 to 2.80 Å (N–H···N 135 to 143°, beyond van der Waals contact)", "H3, H5 and H8": "1 N at 1.02 Å, facing 1 N at 2.67 to 2.74 Å (N–H···N 140 to 154°)", "H6": "1 N at 1.02 Å", "H7": "1 N at 1.02 Å, facing 1 N at 3.04 Å (N–H···N 122°, beyond van der Waals contact)"}, "shortest_distances_of_other_pairs_Å": {"K–Zn": 3.45, "K–K": 3.67}, "lowest_mixture_of_other_formulas": [{"formula": "KNH2", "space_group": "P2_1/m", "share_of_atoms": 0.533, "formation_energy_eV_per_atom": -0.421, "structure_is_from": "the Materials Project"}, {"formula": "Zn(NH2)2", "space_group": "I4_1/acd", "share_of_atoms": 0.467, "formation_energy_eV_per_atom": -0.36, "structure_is_from": "the Materials Project"}], "energy_above_that_mixture_meV_per_atom": -18}, "measured": ["Measured on K2Zn(NH2)4 (P-1): density 1.98 g/cm³ (single crystal, measured density)."], "notes_on_the_results": {"notes": ["DFT reaches this structure both by itself and after a learned potential has taken the relaxation's first steps. No distortion of lower symmetry was looked for, except any that an order of spins or orbitals brings, so the crystal may be unstable against one.", "Another structure of this formula, one from the Materials Project in space group P-1, lies 1 meV per atom below the crystal, which counts as a tie, and its volume is about 4% larger.", "No moments survive from a start with parallel spins.", "The band gap is direct, at Γ."]}, "run_times": {"relaxation_and_ground_state": ["The learned potential PET-MAD, first guess at the structure, which DFT may not use (60 atoms): 31 s on 4 vCPUs (AMD EPYC).", "r²SCAN single point, 3 runs (60 atoms): from 14 s (12 k-points, spin-polarised) to 15 s (60 k-points) on 16 vCPUs (AMD EPYC), summing to 44 s.", "r²SCAN relaxation, 3 runs (60 atoms): from 8 s (12 k-points, 2 steps) to 21 s (18 k-points, 8 steps) on 16 vCPUs (AMD EPYC), summing to 46 s.", "r²SCAN single point with band energies, 2 runs (60 atoms, 18 k-points): 10 s (bands at 5 k-points) and 22 s (bands at 66 k-points) on 16 vCPUs (AMD EPYC).", "Together these used 35 vCPU-minutes."]}}